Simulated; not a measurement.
{"formula": "KPtO3", "space_group": "R-3", "property": "magnetic moments under pressure", "method": {"name": "r²SCAN, from cells of slightly less and more volume with the shape and atoms relaxed, at 0 K", "program": "dft", "known_error": "In our tests of r²SCAN on three strongly magnetic metals, the net moment's fall with pressure was within 12% of the measured one in two of them, but three times too small in YFe₂, and in 29 crystals whose d ln m/d ln V was 1 or more, another meta-GGA found no magnetic order in half, and typically differed by a factor of two in the rest."}, "notes": ["The values leave out spin–orbit coupling.", "The remaining notes are on the crystal's structure and ground state.", "Without a U, r²SCAN can turn an insulating oxide or halide with moments into a metal.", "The magnetic orders were compared without spin–orbit coupling, which is strong on Pt, and can change which is lowest.", "r²SCAN can give a metal moments that are too large, or that the real one lacks, and can choose the wrong order."], "caution": "The crystal's structure or ground state is in some doubt; see the notes after the results.", "structure": {"cell": {"a": 5.351, "c": 17.954}, "sites": [["K", "6c", 0, 0, 0.1444], ["Pt", "6c", 0, 0, 0.3343], ["O", "18f", 0.0029, 0.3851, 0.9396]], "relaxed_in": "r²SCAN", "starting_structure": "a calculated one from the Open Quantum Materials Database"}, "values": {"log_moment_slope_with_log_volume": 0.03, "hydrostatic_bulk_modulus_GPa": 75.5}, "ground_state": {"method": "r²SCAN", "program": "dft", "energy_above_hull_meV_per_atom": 49, "magnetic_order": "ferromagnetic", "kind_of_order_is_decided_in_this_method": false}, "notes_on_the_results": {"notes": ["With 2% less and more volume (steps of 0.02 in ln V), and the shape and atoms relaxed, in the same magnetic order, the pressure changes by +1.61 and −1.41 GPa, which is a bulk modulus of 75.5 GPa. Each 1% of volume changes a by 0.21% and c by 0.59%.", "The integral of the spin density's size, which is 0.21 μB per atom, changes by −0.07% when squeezed and by +0.07% when stretched, so d ln m/d ln V is 0.03. The net moment doesn't change.", "The remaining notes are on the crystal's structure and ground state.", "The magnetic order is undecided, since the lowest states are too close to rank with confidence.", "The Pt ions lie on a symmetry axis and, by a rough count from the net moment, may have their d level partly filled, and no run started from a Jahn–Teller distortion that alternates from ion to ion. So r²SCAN could have missed a gap that needs such a distortion, or an order of the orbitals or charges.", "Spin–orbit coupling takes the ground state's density of states at the Fermi level from 0.07 to 0.32 per eV per atom."]}, "run_times": {"this_property": ["r²SCAN relaxation in a fixed cell, 5 runs (10 atoms, 675 k-points, spin-polarised): from 10 s (1 step) to 53 s (4 steps) on 16 vCPUs (Intel Xeon), summing to 2.5 min."]}}